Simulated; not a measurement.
{"formula": "Cs3Rb2Cl3F2", "space_group": "I4/mmm", "property": "refractive index and optical absorption", "method": {"name": "r²SCAN+rVV10 by independent particles, moved to HSE06's gap, without excitons, local fields, phonons or spin–orbit coupling", "program": "dft", "known_error": "In our tests on 54 crystals with direct gaps over 1.2 eV, it missed the refractive index measured below the gap by 3% on average, while Abbe numbers were about a quarter too high, and absorption near the edge was often only half the measured."}, "notes": ["The onsets rest on HSE06's gap, which is too narrow in such halides, and leave out excitons, which lower a real edge and so take back part of that error. In our tests on five, that gap lay from 1.5 eV under the measured edge of absorption to 0.3 above it.", "The remaining notes are on the crystal's structure and ground state.", "The gap of a halide in r²SCAN+rVV10 is typically 25 to 35% too narrow, by our tests."], "caution": "Some of these results are doubtful; see the notes after them.", "structure": {"cell": {"a": 5.037, "c": 27.771}, "sites": [["Cs", "2a", 0, 0, 0], ["Cs", "4e", 0, 0, 0.3787], ["Rb", "4d", 0, 0.5, 0.25], ["Cl", "2b", 0, 0, 0.5], ["Cl", "4e", 0, 0, 0.1332], ["F", "4e", 0, 0, 0.2802]], "relaxed_in": "r²SCAN+rVV10", "starting_structure": "a calculated one from the Alexandria database"}, "values": {"refractive_index_at_long_wavelengths": 1.53, "electronic_permittivity": 2.34, "refractive_index_at_589_nm": 1.55, "refractive_index_at_589_nm_by_polarisation": {"across c": 1.55, "along c": 1.54}, "birefringence_at_long_wavelengths": 0.005, "birefringence_at_589_nm": 0.005, "abbe_number": 50, "onset_of_direct_absorption_at_1_per_μm_eV": 5.95, "onset_above_band_gap_eV": 0.07, "onset_of_direct_absorption_at_10_per_μm_eV": 6.77, "direct_absorption_at_589_nm_per_μm": 0, "efficiency_of_an_ideal_solar_cell_0.5_μm_thick_by_direct_absorption_percent": 0.0}, "ground_state": {"method": "r²SCAN+rVV10", "program": "dft", "energy_above_hull_meV_per_atom": 76, "magnetic_order": "none"}, "notes_on_the_results": {"notes": ["Every transition is moved up by 0.81 eV, which makes the least direct gap 5.89 eV, as in HSE06. That is also its band gap, to within 0.02 eV.", "The transition across r²SCAN+rVV10's least direct gap, at Γ, is allowed: its Kane energy 2|p|²/m is 1.63 eV, as a mean over polarisations (2.5 across c and 0.00 along c). That is summed over the 4 transitions within about 0.03 eV of the lowest.", "Some polarisation reaches 1 per μm at 5.92 eV, and at 6.03 eV all of them do, a spread of 0.12 eV. By axis, it is first reached at 5.92 eV across c and 6.03 eV along c.", "Up to 13 eV, the mean ε₂, smoothed by 0.1 eV, has peaks of 1.9 at 8.4 eV, 1.6 at 9.3 eV and 2.2 at 11.1 eV.", "Spin–orbit coupling, which is left out, narrows the band gap by 0.06 eV, and may move the onsets by as much."]}, "run_times": {"this_property": ["HSE06 single point with band energies (10 atoms, 25 k-points, bands at 4 k-points): 13 s on 16 vCPUs (Intel Xeon).", "r²SCAN+rVV10 single point with independent-particle optics (10 atoms, 49 k-points, 101 bands, k·p interpolation between the k-points): 63 s on 4 vCPUs (Intel Xeon).", "r²SCAN+rVV10 single point with independent-particle optics (10 atoms, 49 k-points, 1 k-point for the optics, 33 empty bands): 36 s on 4 vCPUs (Intel Xeon).", "Together these used 10 vCPU-minutes."]}}